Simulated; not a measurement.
{"formula": "C20H32O2Si4", "space_group": "P-1", "property": "band gap", "method": {"name": "HSE06, without phonons or spin–orbit coupling, but for the values that name the coupling", "program": "dft", "known_error": "In our tests on crystals of molecules or rare-gas atoms, HSE06's gap was 2 to 4.6 eV narrower than our G₀W₀'s and 3.8 narrower than one measured band gap, though 0.3 above one edge of absorption."}, "notes": ["Coordinates of k are in the reciprocal axes of the conventional cell."], "structure": {"cell": {"a": 6.255, "b": 8.309, "c": 11.403, "alpha": 80.52, "beta": 87.21, "gamma": 70.56}, "sites": [["H", "2i", 0.0331, 0.305, 0.16], ["H", "2i", -0.0011, 0.8194, 0.2852], ["H", "2i", 0.1015, 0.8556, 0.4726], ["H", "2i", 0.126, 0.2916, 0.3663], ["H", "2i", 0.1564, 0.2622, 0.0212], ["H", "2i", 0.1541, 0.5971, 0.2915], ["H", "2i", 0.1141, 0.738, 0.154], ["H", "2i", 0.1962, 0.4281, 0.0874], ["H", "2i", 0.1439, 0.9499, 0.8752], ["H", "2i", 0.1852, 0.3916, 0.7839], ["H", "2i", 0.1752, 0.3355, 0.5681], ["H", "2i", 0.1505, 0.8954, 0.6754], ["H", "2i", 0.3316, 0.5383, 0.731], ["H", "2i", 0.2925, 0.7344, 0.9369], ["H", "2i", 0.3838, 0.4192, 0.8762], ["H", "2i", 0.3229, 0.9066, 0.9996], ["Si", "2i", 0.4449, 0.1384, 0.1798], ["Si", "2i", 0.4186, 0.7599, 0.2727], ["C", "2i", 0.1839, 0.2981, 0.1059], ["C", "2i", 0.1449, 0.7272, 0.249], ["C", "2i", 0.2971, 0.2586, 0.4006], ["C", "2i", 0.2724, 0.8229, 0.5068], ["C", "2i", 0.3248, 0.2832, 0.5158], ["C", "2i", 0.3479, 0.413, 0.7845], ["C", "2i", 0.3004, 0.8464, 0.6222], ["C", "2i", 0.3046, 0.8644, 0.9159], ["C", "2i", 0.4838, 0.1905, 0.3294], ["C", "2i", 0.4591, 0.7609, 0.4342], ["O", "2i", 0.4125, 0.9479, 0.1978]], "relaxed_in": "r²SCAN+rVV10", "starting_structure": "a measured one from the Crystallography Open Database"}, "values": {"band_gap_eV": 4.89, "gap_type": "indirect", "valence_top_at": "zone-boundary point k = (0.5, 0, 0)", "conduction_bottom_at": "zone-boundary point k = (0.5, 0.5, 0.5)", "least_direct_gap_eV": 4.92, "least_direct_gap_at": "zone-boundary point k = (0.5, 0, −0.5)", "band_gap_with_spin_orbit_eV": 4.89}, "ground_state": {"method": "r²SCAN+rVV10", "program": "dft", "energy_above_hull_meV_per_atom": 95, "band_gap_eV": 4.16, "magnetic_order": "none"}, "notes_on_the_results": {"notes": ["Spin–orbit coupling doesn't change the gap in r²SCAN on this structure, and so is taken not to change HSE06's.", "The remaining notes are on the crystal's structure and ground state.", "Its volume ends 10% smaller than in the measured structure from which it began. The calculation leaves out thermal and zero-point expansion."]}, "run_times": {"this_property": ["HSE06 single point with band energies (58 atoms, 12 k-points, bands at 7 k-points): 58 s on 16 vCPUs (Intel Xeon).", "r²SCAN single point, 2 runs (58 atoms): 10 s (24 k-points) and 56 s (80 k-points) on 16 vCPUs.", "r²SCAN single point with band energies, 3 runs (58 atoms, 24 k-points): from 12 s (bands at 30 k-points) to 23 s (bands at 111 k-points) on 16 vCPUs (AMD EPYC), summing to 55 s.", "r²SCAN+SOC single point with band energies (58 atoms, 24 k-points, with a search for the band edges over many further k-points): 29 s on 16 vCPUs (AMD EPYC).", "Together these used 55 vCPU-minutes.", "Of these, the runs added for a study of the band edges with spin–orbit coupling (methods run: r²SCAN, r²SCAN+SOC) used 40 vCPU-minutes.", "A calculation may also rest on runs that weren't added for it."]}}